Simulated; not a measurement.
{"material": "amorphous Si₃N₄", "defect": "interstitial Ni", "method": "These results are calculated by density functional theory, in the hybrid HSE06 unless a key names another functional. The film is modelled by 6 periodic cells, with no surface, which were chosen from 32 for a low energy, a wide gap and few dangling bonds. First learned NEP potentials quenched them from the melt at about 20 K/ps and a chosen density, with springs against gas molecules, and the learned PET-MAD-S 1.6 annealed those. r²SCAN then aged each by keeping whichever of over 100 local disturbances lowered it, and r²SCAN+rVV10 relaxed it to zero stress. Plain r²SCAN then relaxed its atoms once more. Each site is a random hollow of a cell. The film only relaxes about the defect, and isn't melted or annealed with it, so an impurity that was there during growth may be bonded otherwise. The search can move the defect by a bond or more, and to another place at each charge. Our plane-wave PAW DFT code relaxed each charge at fixed volume and spin, first in r²SCAN (500 eV) from distorted starts and from the neighbouring charges' structures, and then in HSE06 (450 eV) from the best of those, at Γ. Spin–orbit coupling and zero-point motion are left out. Charged cells have Kumagai and Oba's correction, and vertical levels that of Gake et al., both in our own code, with the film's dielectric constants from perturbation theory in r²SCAN, at Γ in one to three of its cells.", "known_error": "In our tests, mostly on vacancies, H and main-group guests in oxides and nitrides, a site's thermodynamic level in HSE06 moved by 0.05 eV in VASP at the same structures (root mean square), by 0.2 in a cell four times as large, and by 0.2 with 60% more starts, which moved a mean of six sites by 0.1. Most hardly moved, and a few by 1 eV or more. Those starts moved HSE06's vertical levels by 0.4 eV, and formation energies in both HSE06 and r²SCAN by 0.2, apart from two sites in Si₃N₄. Where we compared them, HSE06's gaps of such cells lay from about 1.5 eV under measured ones (SiO₂ and AlN) to about 1 over (Nb₂O₅), so whether a level near an edge is in a real film's gap isn't settled.", "check_against_measurements": "We found no measured level of an identified defect in an amorphous nitride. In HSE06, eleven vertical levels in amorphous oxides were 0.9 eV from measured absorption, photoemission and detrapping energies (root mean square), which misses our bar of 0.6, though an absorption also has the attraction that these leave out. The error in a change was 1.2 eV, against 2.1 for predicting none. HSE06's thermodynamic levels in two silicate glasses failed against redox potentials in melts: under 80% of pairs were in order, and changes were worse than predicting none. A melt compensates each charge and these cells don't, and the errors follow the defect's charge, by about 1 eV for each unit.", "definitions": "A level is the Fermi level at which two relaxed charges are equal in energy, whatever barrier lies between them. A vertical level keeps the atoms of its first charge, and has no attraction between electron and hole. Each method's edges are its own highest filled and lowest empty levels of the same cell with nothing added. They can be tail states, and they and the film's own traps can lie on the miscoordinated atoms that a fast quench leaves. U is the level at which a charge gains an electron less that at which it loses one. It is given only at sites where every carrier is on or beside the defect, and the spin on the Ni changes in both steps with no bond between anions made or broken, so its mean needn't be the difference of the mean levels. A carrier counts as spread if under about half of it lies in a sphere of 15 atoms' volume. So small a cell can't hold a shallow, hydrogen-like state. A state with no unpaired electron is spin-restricted. Each method has its own state of each charge, which is the lowest that it found, except that one with a spread carrier has to be 0.7 eV lower to count, and one with a carrier trapped elsewhere 0.5 eV. Charges that weren't tried can be lower, as the film itself can trap further carriers. A bond is any contact within 0.45 Å of the covalent radii's sum that no third atom bridges at over 80°. Formation energies have the Fermi level at the method's own valence edge, and exchange atoms with fcc Ni. They leave out what the glass itself gained, where undoing the defect shows a gain. If the Ni held all the change, its formal valence would be the charge. An atom's spin or share is that in its Voronoi cell.", "charges_tried": ["+3", "+2", "+1", "0"], "charges_left_out_as_too_large_for_the_cell": ["+4"], "site": "6 of 6", "place_angstrom": [4.77, 5.76, 7.32], "the_host_cells_atoms_by_number_of_bonds_in_r2scan": {"N": {"2": 1, "3": 60, "4": 3}, "Si": {"4": 46, "5": 2}}, "structure_before_relaxing_made_from_the_r2scan_host": {"lattice_angstrom": [[10.866, -0.088, 0.295], [-0.088, 10.494, 0.04], [0.295, 0.04, 10.724]], "positions_angstrom": {"N1": [0.56, 8.47, 8.02], "N2": [6.77, 1.31, 4.65], "N3": [5.46, 4.02, 6.15], "N4": [11.08, 0.32, 6.67], "N5": [6.6, 5.44, 7.87], "N6": [0.58, 2.93, 6.94], "N7": [1.44, 10.17, 0.39], "N8": [7.88, 6.0, 10.3], "N9": [8.5, 2.17, 2.71], "N10": [9.16, 0.1, 4.57], "N11": [7.4, 5.54, 5.11], "N12": [8.8, 4.0, 6.97], "N13": [10.14, 1.67, 0.5], "N14": [2.56, 9.46, 6.2], "N15": [0.53, 8.18, 5.36], "N16": [10.78, 8.97, 2.85], "N17": [2.85, 3.93, 5.92], "N18": [7.27, 5.29, 2.46], "N19": [3.77, 9.6, 8.88], "N20": [6.74, 8.08, 8.52], "N21": [9.9, 2.83, 4.82], "N22": [2.49, 5.02, 10.79], "N23": [3.82, 8.86, 0.98], "N24": [2.73, 0.16, 2.77], "N25": [8.17, 10.1, 2.03], "N26": [4.64, 6.51, 2.17], "N27": [5.17, 9.72, 3.69], "N28": [9.37, 2.07, 8.68], "N29": [5.74, 4.02, 1.01], "N30": [5.74, 1.39, 2.04], "N31": [5.2, 10.49, 7.02], "N32": [3.22, 2.82, 1.86], "N33": [2.08, 2.42, 10.16], "N34": [2.97, 1.57, 7.5], "N35": [4.16, 4.04, 8.75], "N36": [0.48, 3.46, 2.01], "N37": [10.99, 0.88, 2.86], "N38": [0.36, 0.39, 8.91], "N39": [8.87, 3.8, 0.54], "N40": [10.94, 6.4, 10.22], "N41": [3.0, 8.14, 3.52], "N42": [2.31, 6.0, 8.01], "N43": [2.71, 6.46, 5.18], "N44": [4.73, 4.79, 3.91], "N45": [5.19, 7.09, 4.96], "N46": [8.89, 6.88, 6.83], "N47": [2.33, 7.55, 10.11], "N48": [9.02, 7.32, 1.6], "N49": [9.65, 6.61, 4.09], "N50": [7.03, 9.1, 5.88], "N51": [7.68, 1.71, 10.8], "N52": [6.64, 2.66, 8.36], "N53": [9.05, 9.47, 7.54], "N54": [0.88, 6.53, 1.98], "N55": [0.31, 5.39, 5.89], "N56": [9.08, 8.6, 9.98], "N57": [6.46, 8.27, 0.68], "N58": [6.57, 10.36, 9.38], "N59": [4.82, 1.87, 10.21], "N60": [4.96, 6.52, 9.99], "N61": [7.26, 7.85, 3.43], "N62": [4.25, 1.96, 4.33], "N63": [1.7, 2.18, 4.42], "N64": [8.2, 1.24, 6.52], "Si65": [0.89, 9.34, 6.56], "Si66": [2.95, 9.13, 10.43], "Si67": [10.32, 6.74, 5.67], "Si68": [1.88, 3.47, 0.88], "Si69": [6.73, 0.32, 6.06], "Si70": [2.07, 5.41, 6.33], "Si71": [3.76, 9.37, 2.68], "Si72": [5.75, 5.49, 5.22], "Si73": [10.85, 1.45, 8.01], "Si74": [4.27, 3.53, 5.05], "Si75": [6.41, 1.53, 9.67], "Si76": [9.79, 2.87, 1.7], "Si77": [5.62, 3.99, 7.84], "Si78": [1.17, 6.35, 0.41], "Si79": [3.48, 2.45, 9.13], "Si80": [1.11, 10.22, 2.11], "Si81": [9.62, 10.22, 3.07], "Si82": [3.46, 5.54, 9.41], "Si83": [9.39, 6.96, 10.65], "Si84": [1.24, 7.14, 8.8], "Si85": [5.44, 9.52, 8.44], "Si86": [6.53, 6.42, 9.26], "Si87": [8.01, 6.3, 3.68], "Si88": [8.48, 1.75, 4.43], "Si89": [5.54, 5.07, 2.37], "Si90": [2.92, 1.78, 3.28], "Si91": [7.44, 4.7, 0.83], "Si92": [7.69, 8.43, 1.91], "Si93": [6.12, 8.46, 4.52], "Si94": [4.84, 7.47, 0.77], "Si95": [11.19, 2.34, 3.77], "Si96": [7.95, 5.44, 6.74], "Si97": [9.18, 2.37, 10.31], "Si98": [10.43, 7.3, 2.68], "Si99": [4.79, 2.54, 1.08], "Si100": [10.35, 3.78, 6.24], "Si101": [3.87, 6.66, 3.83], "Si102": [8.17, 2.56, 7.61], "Si103": [7.41, 8.99, 9.97], "Si104": [7.93, 8.29, 7.11], "Si105": [7.45, 1.14, 1.7], "Si106": [10.16, 9.35, 8.9], "Si107": [2.25, 8.09, 5.03], "Si108": [3.48, 10.44, 7.3], "Si109": [5.49, 0.96, 3.66], "Si110": [2.04, 2.47, 6.17], "Si111": [0.99, 1.05, 10.33], "Si112": [9.46, 0.06, 6.2], "Ni113": [4.77, 5.76, 7.32]}}, "gap_in_hse06_ev": 3.91, "gap_in_r2scan_ev": 3.02, "levels": [{"charges": "+3/+2", "above_valence_edge_in_hse06_ev": -0.85, "below_conduction_edge_in_hse06_ev": 4.76, "above_valence_edge_in_r2scan_ev": -1.15, "notes_on_hse06": ["Here it lies below the valence edge, so charge +3 is at best metastable.", "Here a carrier lies mainly on the film's atoms beyond the defect's first neighbours at charge +3, in a trap that the film has anyway or that the defect made."]}, {"charges": "+2/+1", "above_valence_edge_in_hse06_ev": 1.05, "below_conduction_edge_in_hse06_ev": 2.86, "above_valence_edge_in_r2scan_ev": 0.44}, {"charges": "+1/0", "above_valence_edge_in_hse06_ev": 2.56, "below_conduction_edge_in_hse06_ev": 1.36, "above_valence_edge_in_r2scan_ev": 1.38}], "vertical_levels": [{"from_charge": "+2", "to_charge": "+1", "above_valence_edge_in_hse06_ev": 2.0, "below_conduction_edge_in_hse06_ev": 1.91}, {"from_charge": "+1", "to_charge": "+2", "above_valence_edge_in_hse06_ev": 0.17, "below_conduction_edge_in_hse06_ev": 3.75}, {"from_charge": "0", "to_charge": "+1", "above_valence_edge_in_hse06_ev": 0.56, "below_conduction_edge_in_hse06_ev": 3.35}], "u_by_charge_in_hse06_ev": {"+1": 1.5}, "states_in_hse06": [{"charge": "+3", "unpaired_electrons": 3, "carriers": "some trapped elsewhere in the film", "formation_energy_in_r2scan_ev": 1.38, "correction_included_in_hse06_ev": 2.39, "bonds_of_the_added_Ni": "N at 1.88, N at 1.99, N at 2.09, N at 2.17 Å", "atoms_with_most_spin": [{"atom": "Ni113", "spin": 1.66}, {"atom": "N37", "spin": 0.56, "from_the_added_atom_angstrom": 5.7, "bonds": "Si at 1.77, Si at 1.77, Si at 1.78 Å"}, {"atom": "N36", "spin": 0.13, "from_the_added_atom_angstrom": 6.6, "bonds": "Si at 1.76, Si at 1.79, Si at 1.83 Å"}, {"atom": "N41", "spin": 0.1, "from_the_added_atom_angstrom": 2.1, "bonds": "Si at 1.70, Si at 1.70, Si at 1.81, Ni at 2.09 Å"}], "other_minima": [{"uncorrected_energy_over_this_in_hse06_ev": 0.0, "unpaired_electrons": 1}, {"uncorrected_energy_over_this_in_hse06_ev": 0.08, "unpaired_electrons": 3}], "unpaired_electrons_tried_in_either_method": [1, 3], "starts": {"HSE06": 5, "r²SCAN": 26}, "largest_force_ev_per_angstrom": 0.018, "relaxed_positions_of_atoms_that_moved_over_0.15_angstrom": {"N1": [0.54, 8.34, 7.84], "N14": [2.63, 9.61, 6.33], "N15": [0.54, 8.07, 5.1], "N16": [10.68, 9.11, 2.76], "N40": [11.01, 6.47, 10.38], "N43": [2.56, 6.27, 4.86], "N54": [0.94, 6.83, 2.22], "Si65": [1.01, 9.22, 6.37], "Si78": [1.24, 6.48, 0.53], "Si81": [9.5, 10.35, 2.96], "Si98": [10.25, 7.45, 2.71], "Si101": [3.99, 6.53, 3.74], "Si107": [1.6, 7.34, 3.86], "Si108": [3.5, 10.54, 7.41], "Ni113": [3.48, 8.09, 5.6]}}, {"charge": "+2", "unpaired_electrons": 2, "carriers": "on or beside the defect", "lowest_of_the_charges_tried_at_fermi_levels": "below 1.05 eV", "formation_energy_in_r2scan_ev": 0.23, "correction_included_in_hse06_ev": 1.28, "bonds_of_the_added_Ni": "N at 1.88, N at 1.99, N at 2.09, N at 2.17 Å", "atoms_with_most_spin": [{"atom": "Ni113", "spin": 1.66}, {"atom": "N41", "spin": 0.1, "from_the_added_atom_angstrom": 2.1, "bonds": "Si at 1.70, Si at 1.70, Si at 1.81, Ni at 2.09 Å"}], "other_minima": [{"uncorrected_energy_over_this_in_hse06_ev": 0.07, "unpaired_electrons": 2}], "unpaired_electrons_tried_in_either_method": [0, 2], "starts": {"HSE06": 2, "r²SCAN": 19}, "largest_force_ev_per_angstrom": 0.037, "relaxed_positions_of_atoms_that_moved_over_0.15_angstrom": {"N1": [0.54, 8.34, 7.85], "N14": [2.63, 9.6, 6.33], "N15": [0.54, 8.06, 5.12], "N40": [11.01, 6.47, 10.38], "N43": [2.56, 6.28, 4.86], "N54": [0.95, 6.8, 2.22], "Si65": [1.01, 9.22, 6.38], "Si78": [1.24, 6.46, 0.53], "Si98": [10.26, 7.42, 2.7], "Si101": [3.98, 6.53, 3.74], "Si107": [1.59, 7.35, 3.85], "Si108": [3.49, 10.54, 7.42], "Ni113": [3.48, 8.1, 5.59]}}, {"charge": "+1", "unpaired_electrons": 1, "carriers": "on or beside the defect", "lowest_of_the_charges_tried_at_fermi_levels": "above 1.05 eV and below 2.56 eV", "formation_energy_in_r2scan_ev": 0.67, "correction_included_in_hse06_ev": 0.41, "bonds_of_the_added_Ni": "N at 1.88, N at 1.97, N at 2.20 Å", "atoms_with_most_spin": [{"atom": "Ni113", "spin": 0.94}], "other_minima": [{"uncorrected_energy_over_this_in_hse06_ev": 0.11, "unpaired_electrons": 1}], "unpaired_electrons_tried_in_either_method": [1, 3], "starts": {"HSE06": 2, "r²SCAN": 16}, "largest_force_ev_per_angstrom": 0.035, "relaxed_positions_of_atoms_that_moved_over_0.15_angstrom": {"N1": [0.54, 8.35, 7.83], "N14": [2.64, 9.68, 6.32], "N15": [0.57, 8.04, 5.11], "N16": [10.7, 9.08, 2.78], "N34": [3.01, 1.69, 7.59], "N40": [11.0, 6.48, 10.36], "N43": [2.45, 6.04, 4.6], "N54": [0.94, 6.84, 2.17], "Si65": [1.05, 9.21, 6.36], "Si70": [2.03, 5.41, 6.18], "Si78": [1.23, 6.48, 0.5], "Si81": [9.56, 10.34, 3.02], "Si98": [10.26, 7.45, 2.69], "Si101": [3.93, 6.52, 3.77], "Si107": [1.61, 7.32, 3.83], "Si108": [3.5, 10.57, 7.42], "Ni113": [3.7, 8.28, 5.67]}}, {"charge": "0", "unpaired_electrons": 0, "carriers": "on or beside the defect", "lowest_of_the_charges_tried_at_fermi_levels": "above 2.56 eV", "formation_energy_in_r2scan_ev": 2.06, "bonds_of_the_added_Ni": "N at 1.96, N at 2.12, Si at 2.53 Å", "other_minima": [{"uncorrected_energy_over_this_in_hse06_ev": -0.22, "unpaired_electrons": 2, "carriers": "some trapped elsewhere in the film"}], "unpaired_electrons_tried_in_either_method": [0, 2], "starts": {"HSE06": 3, "r²SCAN": 18}, "largest_force_ev_per_angstrom": 0.026, "relaxed_positions_of_atoms_that_moved_over_0.15_angstrom": {"N20": [6.96, 7.9, 8.54], "N39": [8.81, 3.66, 0.53], "N42": [2.42, 6.13, 7.99], "N43": [2.8, 6.55, 5.31], "N45": [5.17, 7.18, 5.12], "N51": [7.65, 1.48, 10.72], "N58": [6.4, 10.17, 9.19], "Si75": [6.34, 1.34, 9.58], "Si85": [5.27, 9.17, 8.14], "Ni113": [4.09, 7.43, 6.73]}}]}